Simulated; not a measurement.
{"formula": "CsSn3Br7", "space_group": "C2/m", "property": "effective masses", "method": {"name": "r²SCAN+rVV10 without spin–orbit coupling or phonons, as the bare bands' conductivity masses, averaged over each edge's carriers at 300 K", "program": "The DFT code and BoltzTraP2 26.3.1", "known_error": "Our tests don't cover masses that fail their checks, or that are from a gap under 0.1 eV."}, "notes": ["The remaining notes are on the crystal's structure and ground state.", "The gap of a halide in r²SCAN+rVV10 is typically 25 to 35% too narrow, by our tests."], "caution": "Some of these results are doubtful; see the notes after them.", "structure": {"cell": {"a": 9.383, "b": 10.805, "c": 7.336, "beta": 103.14}, "sites": [["Cs", "2a", 0, 0, 0], ["Sn", "2b", 0, 0.5, 0], ["Sn", "4h", 0, 0.2749, 0.5], ["Br", "2c", 0, 0, 0.5], ["Br", "4i", 0.3459, 0, 0.3086], ["Br", "8j", 0.1842, 0.3017, 0.2187]], "relaxed_in": "r²SCAN+rVV10", "starting_structure": "a calculated one from the Alexandria database"}, "values": {"electron_mass_mₑ": null, "hole_mass_mₑ": null}, "ground_state": {"method": "r²SCAN+rVV10", "program": "dft", "energy_above_hull_meV_per_atom": 58, "magnetic_order": "none"}, "notes_on_the_results": {"notes": ["Carrier masses, by BoltzTraP2 on the DFT code's bands in r²SCAN+rVV10 without spin–orbit coupling, whose gap is 2.10 eV. They are averaged over the carriers in all of a band edge's valleys at 300 K, with one relaxation time. Below, k is in the reciprocal axes of the conventional cell. The figures in these notes are only a guide, and aren't given as values.", "Electrons, whose edge lies at a point near k = (0, 0.4, 0.5): 0.24 mₑ along [101], 0.31 along b and 9.70 at 14° from [10−1], with a harmonic mean of 0.40. Their band comes within 0.02 eV of that edge at the zone-boundary point k = (0.5, 0.5, 0). Their density-of-states mass, with all bands and valleys, is 1.40 mₑ. At the edge's own wavevector, the next band lies 1.16 eV higher. Among the states within 0.1 eV of the edge, that vertical distance falls to about 0.73 eV.", "Holes, whose edge lies at Γ: 0.60 mₑ along b, 1.05 at 6° from c and 2.07 at 6° from the normal to the bc plane, with a harmonic mean of 0.97. Their density-of-states mass, with all bands and valleys, is 2.83 mₑ. At the edge's own wavevector, the next band lies 0.19 eV lower. Among the states within 0.1 eV of the edge, that vertical distance falls to zero.", "The interpolation failed our checks on a uniform k-mesh of 160 points, so these masses are from one of 378, with any finer points near the band edges.", "These masses aren't settled, since they fail our usual checks: an interpolated band edge lies 40 meV from the calculated one."]}, "run_times": {"this_property": ["r²SCAN+rVV10 single point with band energies, 17 runs (11 atoms, 36 k-points): from 8 s (bands at 112 k-points) to 64 s (bands at 1,073 k-points) on 16 vCPUs, summing to 8.2 min.", "r²SCAN+rVV10 single point with band energies, 2 runs (11 atoms, 36 k-points, bands at 2 k-points): 17 to 19 s each on 4 vCPUs (Intel Xeon).", "BoltzTraP2, band interpolation and Boltzmann transport (11 atoms, 3 bands, 837 irreducible k-points): 29 s on 4 vCPUs (AMD EPYC).", "BoltzTraP2, band interpolation and Boltzmann transport (11 atoms, 3 bands, 2,337 irreducible k-points): 1.8 min on 32 vCPUs (Intel Xeon).", "Together these used 3.2 vCPU-hours."]}}